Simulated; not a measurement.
{"formula": "SrCa(CO3)2", "space_group": "Pmc2_1", "property": "dielectric response", "method": {"name": "r²SCAN perturbation theory, at 0 K", "program": "dft", "known_error": "In our tests against measurements, in r²SCAN, electronic permittivities of main-group and closed-shell compounds were typically 4% too high (65 crystals), and static ones under 20 were 4% off (85, mostly measured at room temperature)."}, "notes": ["The indices and the reflectance, at normal incidence, hold well below the gap and above the vibrations, and the polarisability is by Clausius and Mossotti's relation. A single permittivity is a mean over directions, and the single index and the reflectance follow from the mean electronic permittivity. The principal indices are listed lowest first, and the birefringence is their spread.", "Tensors have x along a and y in the plane of a and b, and a Born tensor is that of the atom at its site's listed position, with a row for each direction of the field. An element's sites are numbered in the structure's order.", "The listed frequencies are harmonic, at Γ and transverse, with each degenerate set given once. Stability away from Γ wasn't calculated.", "The static permittivity is for a cell that keeps its shape, so it leaves out any part from a piezoelectric strain.", "The remaining notes are on the crystal's structure and ground state.", "The gap in r²SCAN is typically 20 to 30% too narrow, by our tests."], "structure": {"cell": {"a": 5.246, "b": 6.393, "c": 7.343}, "sites": [["Sr", "2a", 0, 0.1115, 0], ["Ca", "2b", 0.5, 0.4823, 0.2947], ["C", "2a", 0, 0.4139, 0.5835], ["C", "2b", 0.5, 0.0383, 0.3222], ["O", "2a", 0, 0.2436, 0.6702], ["O", "2b", 0.5, 0.1504, 0.881], ["O", "4c", 0.211, 0.4923, 0.041], ["O", "4c", 0.2884, 0.1372, 0.2967]], "relaxed_in": "r²SCAN", "starting_structure": "a calculated one from the Materials Project"}, "values": {"static_permittivity": 7.92, "electronic_permittivity": 2.69, "ionic_permittivity": 5.23, "refractive_index": 1.64, "principal_refractive_indices": [1.554, 1.674, 1.689], "birefringence": 0.135, "reflectance_below_the_gap": 0.059, "electronic_polarisability_Å3_per_formula_unit": 10.6, "static_permittivity_tensor": [[9.4, 0, 0], [0, 8.01, 0], [0, 0, 6.34]], "electronic_permittivity_tensor": [[2.85, 0, 0], [0, 2.8, 0], [0, 0, 2.42]], "born_charges_e": [{"site": "Sr", "mean": 2.52, "tensor": [[2.53, 0, 0], [0, 2.5, -0.26], [0, 0.06, 2.53]]}, {"site": "Ca", "mean": 2.5, "tensor": [[2.49, 0, 0], [0, 2.62, 0], [0, 0.01, 2.38]]}, {"site": "C1", "mean": 2.25, "tensor": [[3.19, 0, 0], [0, 2.62, -1.26], [0, -1.22, 0.95]]}, {"site": "C2", "mean": 2.11, "tensor": [[3.07, 0, 0], [0, 2.73, -0.87], [0, -0.9, 0.53]]}, {"site": "O1", "mean": -1.53, "tensor": [[-1.04, 0, 0], [0, -2.2, 0.73], [0, 0.66, -1.35]]}, {"site": "O2", "mean": -1.54, "tensor": [[-1.31, 0, 0], [0, -2.42, -0.39], [0, -0.48, -0.89]]}, {"site": "O3", "mean": -1.63, "tensor": [[-2.32, 0.45, 0.3], [0.49, -1.41, -0.23], [0.28, -0.28, -1.15]]}, {"site": "O4", "mean": -1.53, "tensor": [[-2.14, 0.41, -0.21], [0.37, -1.52, 0.24], [-0.21, 0.24, -0.92]]}], "infrared_active_frequencies_cm-1": [93, 103, 125, 125, 140, 146, 154, 169, 172, 179, 181, 196, 197, 206, 214, 218, 238, 239, 246, 257, 263, 270, 284, 292, 310, 683, 690, 704, 709, 717, 723, 853, 864, 866, 874, 1082, 1082, 1100, 1101, 1372, 1436, 1457, 1484, 1532, 1552], "permittivity_that_each_adds": [0.03, 0.42, 0.51, 0.01, 0.04, 0.03, 0.01, 0.61, 0.37, 0.22, 0.03, 0.06, 0.01, 0.78, 0.07, 0.0, 0.25, 0.45, 0.09, 0.04, 0.55, 0.08, 0.0, 0.16, 0.01, 0.0, 0.0, 0.0, 0.0, 0.0, 0.0, 0.01, 0.01, 0.0, 0.0, 0.0, 0.0, 0.0, 0.0, 0.18, 0.02, 0.01, 0.12, 0.02, 0.02], "other_optical_frequencies_cm-1": [90, 106, 143, 178, 201, 207, 216, 280, 681, 689, 1374, 1418], "highest_polar_longitudinal_frequency_cm-1": 1610}, "ground_state": {"method": "r²SCAN", "program": "dft", "energy_above_hull_meV_per_atom": 3, "magnetic_order": "none"}, "notes_on_the_results": {"notes": ["Of the 5.23 that the ions add to the mean permittivity, 0.78 comes from the vibration at 206 cm⁻¹ (kinetic energy 58% O, 18% Sr, 12% Ca and 11% C), 0.61 from that at 169 cm⁻¹ (60% O, 17% Sr, 13% C and 11% Ca) and 0.55 from that at 263 cm⁻¹ (50% Ca and 47% O). The lowest vibration that adds 0.1 or more is at 103 cm⁻¹ (79% O and 17% Ca), and adds 0.42. The polar vibrations' mean frequency, weighted by what each adds and taken over inverse squares, is 177 cm⁻¹.", "The lowest optical vibration's kinetic energy is 83% O and 14% Ca, and the highest one's 71% C and 28% O."]}, "run_times": {"this_property": ["r²SCAN DFPT Γ-point phonons, permittivity and Born charges with their ground state (20 atoms, 54 k-points, 54-point k-mesh for the density and further k-points of its own for the field's response): 51 s on 16 vCPUs (AMD EPYC)."]}}